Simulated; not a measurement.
{"formula": "Sr3Pd2Si4", "space_group": "C2/m", "property": "relaxed structure and formation energy", "method": {"name": "r²SCAN", "program": "dft", "known_error": "On alloys and other crystals with few anions or none in our tests, it missed measured formation enthalpies by 0.05 eV per atom and volumes by 1.5% on average. Its competing phases and elements may have used any of our builds. Put on one zero, their energies agreed within 0.13 meV per atom in nine of ten, but about one magnetic run in fifty ended in another state."}, "notes": ["A learned potential took the relaxation's first steps, and DFT finished it. No distortion of lower symmetry was looked for, except any that an order of spins or orbitals brings, so the crystal may be unstable against one.", "The hull is built from a list of measured and predicted phases of these elements, in the same method. Most of those were relaxed by a learned potential and then loosely by DFT, which in a few left the potential's cell as it was.", "In our tests the cohesive energies of 22 transition metals missed by 0.4 eV per atom on average, and a compound carries its elements' errors in proportion.", "The states at the Fermi level are averaged over about 0.1 eV.", "A label such as Sr1 counts that element's sites, in the structure's order.", "The formation energy is relative to fcc Sr (ferromagnetic in r²SCAN, unlike the real metal; the moments lower that metal by about 8 meV per Sr atom), fcc Pd (ferromagnetic in r²SCAN, unlike the real metal; the moments lower that metal by about 10 meV per Pd atom) and diamond Si.", "Our list of phases has no other structure of this formula, so none was compared."], "values": {"formation_energy_eV_per_atom": -0.715, "energy_above_hull_meV_per_atom": 21, "cohesive_energy_eV_per_atom": 4.3, "band_gap_eV": 0.0, "states_at_fermi_level_per_eV_per_atom": 0.32, "unenhanced_sommerfeld_coefficient_mJ_per_K2_per_mol_of_atoms": 0.76, "density_g_per_cm3": 4.64, "volume_Å3_per_atom": 23.38, "magnetic_order": "none", "dimensions_of_bonding": 3, "is_polar": false, "nearest_neighbours_Å": {"Pd–Si": 2.37, "Si–Si": 2.38, "Sr–Si": 3.3}, "neighbours": {"Sr1": "8 Si (4 at 3.31, 2 at 3.44 and 2 at 3.47 Å), 4 Pd at 3.32 Å and 2 Sr at 3.98 Å", "Sr2": "8 Si at 3.30 to 3.46 Å, 4 Pd (2 at 3.33, 1 at 3.43 and 1 at 3.44 Å) and 2 Sr at 3.98 Å", "Pd": "3 Si (2 at 2.37 and 1 at 2.44 Å) and 6 Sr at 3.32 to 3.44 Å", "Si1": "2 Pd at 2.37 Å, 1 Si at 2.38 Å and 6 Sr at 3.32 to 3.45 Å", "Si2": "2 Si at 2.41 Å, 1 Pd at 2.44 Å and 6 Sr at 3.30 to 3.47 Å"}, "shortest_distances_of_other_pairs_Å": {"Pd–Pd": 3.98}, "lowest_mixture_of_other_formulas": [{"formula": "Sr2PdSi3", "space_group": "Fmmm", "share_of_atoms": 0.667, "formation_energy_eV_per_atom": -0.701, "structure_is_from": "Alexandria"}, {"formula": "SrPdSi", "space_group": "P2_13", "share_of_atoms": 0.333, "formation_energy_eV_per_atom": -0.807, "structure_is_from": "the Materials Project"}], "energy_above_that_mixture_meV_per_atom": 21}, "structure": {"cell": {"a": 12.048, "b": 3.984, "c": 8.809, "beta": 95.76}, "sites": [["Sr", "2a", 0, 0, 0], ["Sr", "4i", 0.3308, 0, 0.3334], ["Pd", "4i", 0.3908, 0, 0.7225], ["Si", "4i", 0.0517, 0, 0.3916], ["Si", "4i", 0.2804, 0, 0.9398]], "relaxed_in": "r²SCAN", "before_relaxation": {"source": "a calculated one from the Alexandria database", "space_group": "C2/m", "cell": {"a": 12.062, "b": 4.017, "c": 8.829, "beta": 95.99}, "sites": [["Sr", "2a", 0, 0, 0], ["Sr", "4i", 0.331, 0, 0.3337], ["Pd", "4i", 0.3911, 0, 0.7225], ["Si", "4i", 0.0514, 0, 0.3914], ["Si", "4i", 0.2799, 0, 0.9394]]}}, "notes_on_the_results": {"notes": ["The relaxed crystal is itself among the listed phases, one from Alexandria.", "No moments survive from a start with parallel spins."]}, "run_times": {"relaxation_and_ground_state": ["The learned potential PET-MAD, first guess at the structure, which DFT may not use (9 atoms): 13 s on 4 vCPUs (Intel Xeon).", "r²SCAN single point, 2 runs (9 atoms): 11 s (48 k-points, spin-polarised) and 13 s (162 k-points, light settings) on 4 vCPUs (AMD EPYC).", "r²SCAN single point, 2 runs (9 atoms): 8 s (162 k-points, spin-polarised, light settings) and 11 s (450 k-points) on 16 vCPUs (AMD EPYC).", "r²SCAN relaxation (9 atoms, 200 k-points, 5 steps): 13 s on 16 vCPUs (AMD EPYC).", "r²SCAN single point with band energies (9 atoms, 240 k-points, bands at 315 k-points): 11 s on 16 vCPUs (AMD EPYC).", "Together these used 14 vCPU-minutes."]}}